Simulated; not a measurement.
{"formula": "BaFe(CO3)2", "space_group": "P-1", "property": "infrared spectrum", "method": {"name": "r²SCAN+U (U = 2.5 eV on Fe), from the harmonic vibrations at Γ and the Born charges, with those charges from Berry phases, and with the electronic permittivity in HSE06", "program": "dft", "known_error": "In our tests of r²SCAN on 200 measured infrared and Raman lines of 41 crystals, half of the frequencies were within 1.6% and nine in ten within 7%, soft ones worst, but no intensity was compared with a measurement; none of those tests was on a magnet."}, "notes": ["In our tests HSE06's electronic permittivity was 5% below the measured one in MnO, and 7 to 25% below PBEsol+U's in four oxides.", "By symmetry, the optical modes are 12Ag, seen in Raman spectra alone; and 15Au, seen in infrared spectra alone.", "Only a few kinds of bond are examined in naming a mode's motion, so it may also stretch others.", "The lines are at their harmonic, transverse frequencies, and a negative one is imaginary. Stability away from Γ wasn't calculated. Intensities are areas, averaged over directions and for a mole of the formula as it's written. A relative one has the largest as 100, and is null where symmetry forbids the line. Only the main shares of the kinetic energy are given.", "The remaining notes are on the crystal's structure and ground state.", "The crystal's structure is within 0.1 Å of space group R-3.", "In our tests on oxides, the gap in r²SCAN with a U missed measured ones by 0.5 eV on average, and was about as often too wide as too narrow.", "r²SCAN+U can choose the wrong magnetic order, or give one to a crystal that really has none.", "With a U, an order of the d orbitals can distort a crystal far more than it really does."], "caution": "Some of these results are doubtful; see the notes after them.", "structure": {"cell": {"a": 5.059, "b": 5.082, "c": 6.343, "alpha": 67.06, "beta": 66.76, "gamma": 60.27}, "sites": [["Ba", "1a", 0, 0, 0], ["Fe", "1h", 0.5, 0.5, 0.5], ["C", "2i", 0.2423, 0.244, 0.2795], ["O", "2i", 0.0418, 0.5645, 0.7279], ["O", "2i", 0.3447, 0.961, 0.2707], ["O", "2i", 0.4347, 0.3444, 0.2753]], "relaxed_in": "r²SCAN+U (U = 2.5 eV on Fe)", "starting_structure": "a calculated one from the Open Quantum Materials Database"}, "values": {"infrared_active_lines": 15, "strongest_line_cm-1": null, "as_calculated_for_the_unstable_structure": {"strongest_line_cm-1": 1436, "its_intensity_km_per_mol": 3190, "total_intensity_km_per_mol": 7800, "highest_polar_longitudinal_frequency_cm-1": 1577, "lines": [{"frequency_cm-1": -39, "symmetry": "Au", "relative_intensity": 2, "raman_active": false, "kinetic_energy": "O 71%, Ba 25%"}, {"frequency_cm-1": 86, "symmetry": "Ag", "relative_intensity": null, "raman_active": true, "kinetic_energy": "O 97%", "motion": "turns CO₃ groups"}, {"frequency_cm-1": 95, "symmetry": "Au", "relative_intensity": 2, "raman_active": false, "kinetic_energy": "Ba 47%, O 36%"}, {"frequency_cm-1": 101, "symmetry": "Au", "relative_intensity": 3, "raman_active": false, "kinetic_energy": "Ba 50%, O 31%"}, {"frequency_cm-1": 108, "symmetry": "Ag", "relative_intensity": null, "raman_active": true, "kinetic_energy": "O 86%", "motion": "shifts CO₃ groups"}, {"frequency_cm-1": 118, "symmetry": "Ag", "relative_intensity": null, "raman_active": true, "kinetic_energy": "O 86%", "motion": "shifts CO₃ groups"}, {"frequency_cm-1": 164, "symmetry": "Au", "relative_intensity": 3, "raman_active": false, "kinetic_energy": "O 57%, Fe 29%"}, {"frequency_cm-1": 176, "symmetry": "Au", "relative_intensity": 3, "raman_active": false, "kinetic_energy": "O 59%, Fe 35%"}, {"frequency_cm-1": 179, "symmetry": "Au", "relative_intensity": 2, "raman_active": false, "kinetic_energy": "O 53%, Ba 27%, Fe 18%"}, {"frequency_cm-1": 229, "symmetry": "Ag", "relative_intensity": null, "raman_active": true, "kinetic_energy": "O 96%", "motion": "turns CO₃ groups"}, {"frequency_cm-1": 251, "symmetry": "Ag", "relative_intensity": null, "raman_active": true, "kinetic_energy": "O 95%", "motion": "turns CO₃ groups"}, {"frequency_cm-1": 252, "symmetry": "Au", "relative_intensity": 10, "raman_active": false, "kinetic_energy": "O 54%, Fe 41%", "motion": "stretches Fe–O"}, {"frequency_cm-1": 266, "symmetry": "Au", "relative_intensity": 7, "raman_active": false, "kinetic_energy": "Fe 57%, O 37%", "motion": "stretches Fe–O"}, {"frequency_cm-1": 296, "symmetry": "Au", "relative_intensity": 10, "raman_active": false, "kinetic_energy": "O 57%, Fe 39%", "motion": "stretches Fe–O"}, {"frequency_cm-1": 304, "symmetry": "Ag", "relative_intensity": null, "raman_active": true, "kinetic_energy": "O 82%, C 18%", "motion": "shifts CO₃ groups"}, {"frequency_cm-1": 688, "symmetry": "Ag", "relative_intensity": null, "raman_active": true, "kinetic_energy": "O 91%", "motion": "bends CO₃ groups"}, {"frequency_cm-1": 690, "symmetry": "Au", "relative_intensity": 0, "raman_active": false, "kinetic_energy": "O 90%", "motion": "bends CO₃ groups"}, {"frequency_cm-1": 693, "symmetry": "Ag", "relative_intensity": null, "raman_active": true, "kinetic_energy": "O 92%", "motion": "bends CO₃ groups"}, {"frequency_cm-1": 695, "symmetry": "Au", "relative_intensity": 0, "raman_active": false, "kinetic_energy": "O 90%", "motion": "bends CO₃ groups"}, {"frequency_cm-1": 856, "symmetry": "Au", "relative_intensity": 3, "raman_active": false, "kinetic_energy": "C 79%, O 21%", "motion": "bends CO₃ groups"}, {"frequency_cm-1": 862, "symmetry": "Ag", "relative_intensity": null, "raman_active": true, "kinetic_energy": "C 77%, O 23%", "motion": "bends CO₃ groups"}, {"frequency_cm-1": 1107, "symmetry": "Au", "relative_intensity": 0, "raman_active": false, "kinetic_energy": "O 100%", "motion": "stretches C–O symmetrically"}, {"frequency_cm-1": 1110, "symmetry": "Ag", "relative_intensity": null, "raman_active": true, "kinetic_energy": "O 100%", "motion": "stretches C–O symmetrically"}, {"frequency_cm-1": 1395, "symmetry": "Ag", "relative_intensity": null, "raman_active": true, "kinetic_energy": "C 74%, O 26%", "motion": "stretches C–O antisymmetrically"}, {"frequency_cm-1": 1402, "symmetry": "Au", "relative_intensity": 97, "raman_active": false, "kinetic_energy": "C 73%, O 27%", "motion": "stretches C–O antisymmetrically"}, {"frequency_cm-1": 1434, "symmetry": "Ag", "relative_intensity": null, "raman_active": true, "kinetic_energy": "C 74%, O 26%", "motion": "stretches C–O antisymmetrically"}, {"frequency_cm-1": 1436, "symmetry": "Au", "relative_intensity": 100, "raman_active": false, "kinetic_energy": "C 73%, O 27%", "motion": "stretches C–O antisymmetrically"}]}}, "ground_state": {"method": "r²SCAN+U", "program": "dft", "energy_above_hull_meV_per_atom": 20, "magnetic_order": "antiferromagnetic"}, "notes_on_the_results": {"notes": ["The second strongest line, at 1402 cm⁻¹, is 97% as strong as the strongest, so a small error could make them change places. No line or strength counts as a value, since the structure is unstable.", "The Born charges, as means over directions and each element's atoms, are 2.69 for Ba, 2.51 for Fe, 2.30 for C and −1.63 for O. A line's dipole needn't follow from the mean Born charges, since their principal values run from 0.18 to 3.39 for C and from −2.78 to −0.80 for O.", "An imaginary frequency means that in r²SCAN+U the crystal would distort along that vibration. Moving the atoms along the vibration at 39i cm⁻¹ would lower the space group to P1.", "The remaining notes are on the crystal's structure and ground state.", "The crystal's relaxation began in space group R-3m with 10 atoms in the primitive cell, and didn't keep that symmetry."]}, "run_times": {"this_property": ["r²SCAN+U finite-difference Γ-point phonons with their ground state (20 atoms, 48 k-points, spin-polarised): 13 min on 16 vCPUs (Intel Xeon).", "r²SCAN+U single point with Berry-phase polarisation, 31 runs (20 atoms, 60 k-points, spin-polarised): 12 to 76 s each on 16 vCPUs, summing to 23 min.", "HSE06 single point (20 atoms, 18 k-points, spin-polarised): 6.6 min on 16 vCPUs (Intel Xeon).", "HSE06 DFPT permittivity and Born charges with their ground state (20 atoms, 18 k-points, further k-points of its own for the field's response, spin-polarised): 3.1 min on 32 vCPUs (Intel Xeon).", "Together these used 13 vCPU-hours."]}}